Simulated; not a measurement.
{"formula": "Y4ZnN3", "space_group": "P6_3/mmc", "property": "plasma frequency and Fermi velocity", "method": {"name": "r²SCAN", "program": "The DFT code and BoltzTraP2 26.3.1", "known_error": "In our tests on 28 metals, its plasma frequencies missed the measured ones by 13% in the median and were mostly too high, most of all in the magnets Fe and FeSn, at 1.7 and 2.6 times the measured."}, "notes": ["BoltzTraP2 interpolated the bands from 1008 irreducible k-points. The sums over the Fermi surface are at 300 K, without spin–orbit coupling. The plasma frequency is Drude's, unscreened. All electrons are taken to have one mean free path λ, which isn't calculated. Correlations that make electrons heavier are left out.", "These are the figures of the magnetic order that is given, and can change much with that order."], "caution": "The crystal's structure or ground state is in some doubt; see the notes after the results.", "structure": {"cell": {"a": 3.477, "c": 26.244}, "sites": [["Y", "4e", 0, 0, 0.1582], ["Y", "4f", "1/3", "2/3", 0.0525], ["Zn", "2c", "1/3", "2/3", 0.25], ["N", "2a", 0, 0, 0], ["N", "4f", "1/3", "2/3", 0.6097]], "relaxed_in": "r²SCAN", "starting_structure": "a calculated one from the Open Quantum Materials Database"}, "values": {"plasma_frequency_eV": 2.9, "rms_fermi_velocity_1e5_m_per_s": 4.52, "resistivity_times_mean_free_path_1e-16_ohm_m2": 29.4, "lowest_plasma_frequency_eV": 1.07, "highest_plasma_frequency_eV": 3.48, "resistivity_times_mean_free_path_along_best_axis_1e-16_ohm_m2": 20.8, "resistivity_times_mean_free_path_along_worst_axis_1e-16_ohm_m2": 170, "spin_polarisation_of_current_percent": 3}, "ground_state": {"method": "r²SCAN", "program": "dft", "energy_above_hull_meV_per_atom": 97, "magnetic_order": "ferromagnetic", "kind_of_order_is_decided_in_this_method": false}, "notes_on_the_results": {"notes": ["The plasma frequency is 3.48 eV in the ab plane and 1.07 along c, with a root mean square of 2.90.", "The resistivity times λ is 20.8 × 10⁻¹⁶ Ω m² in the ab plane and 170 along c, with a harmonic mean of 29.4.", "The mean plasma frequency is 2.08 eV for the majority spin and 2.03 eV for the minority spin, which add in squares. In these sums the two spins have 0.10 and 0.17 states per eV and atom, with root-mean-square velocities of 5.30 and 3.98 × 10⁵ m/s. With one relaxation time, the current's spin polarisation is 3%, in favour of the majority spin.", "The remaining notes are on the crystal's structure and ground state.", "The magnetic order is undecided, since no order with opposed spins was tried. DFT often gives a metal weak moments that the real one lacks, so this one's may not be real."]}, "run_times": {"this_property": ["r²SCAN single point with band energies, 10 runs (16 atoms, 392 k-points, spin-polarised): from 22 s (bands at 42 k-points) to 68 s (bands at 320 k-points) on 16 vCPUs (AMD EPYC), summing to 7.9 min.", "BoltzTraP2, band interpolation and Boltzmann transport, 5 runs (16 atoms, 10 bands): from 4 s (42 irreducible k-points) to 14 s (1,008 irreducible k-points) on 4 vCPUs (AMD EPYC), summing to 43 s.", "Together these used 2.1 vCPU-hours."]}}